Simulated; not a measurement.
{"formula": "BiOCl", "space_group": "P4/nmm", "property": "point defect", "of": {"defect": "V on Bi's site"}, "method": {"name": "HSE06 supercell at one k-point, with the atoms held where r²SCAN+rVV10 left them after a search in PBEsol, and corrected for its size", "program": "VASP 6.6.1, with our DFT code for the band gap and the permittivities, and pydefect 0.10.1 for the correction", "known_error": "Twelve levels of V to Ni in five semiconductors, none an oxide or halide, lay 0.2 eV too near the valence band on average and up to 0.75."}, "notes": ["Charges from +3 to −2 were calculated, in a supercell of 48 atoms whose images lie 10.7 Å apart. There, at one mean-value k-point, away from Γ, VASP relaxed 27 defect structures with PBEsol, and then, with r²SCAN+rVV10, the best at each charge that the defect held. A relaxation stops, often at its first step in the second functional, once it is predicted to gain under 4 meV more in the first or 8 meV in the second, and that gain is counted. One that runs out of steps may have up to 50 meV left. The size correction (after Kumagai and Oba) uses a static permittivity of 12 to 59 by axis.", "Only the nearest neighbours are listed, so longer bonds may be left out.", "In such a compound of Bi, HSE06's gap may be too wide as well as too narrow, and the levels' depths err with it.", "The remaining notes are on the crystal's structure and ground state.", "Without spin–orbit coupling, a wide gap in r²SCAN+rVV10 of an oxide of Bi is typically within about 10% of the measured edge of absorption.", "With spin–orbit coupling a gap in r²SCAN+rVV10 is usually too narrow, so it needn't be nearer the real one than the gap without."], "caution": "Some of these results are doubtful; see the notes after them.", "structure": {"origin_choice": 2, "cell": {"a": 3.887, "c": 7.377}, "sites": [["Bi", "2c", 0.25, 0.25, 0.17], ["O", "2a", 0.75, 0.25, 0], ["Cl", "2c", 0.25, 0.25, 0.6492]], "relaxed_in": "r²SCAN+rVV10", "starting_structure": "a measured one from the Crystallography Open Database"}, "values": {"host_band_gap_eV": 3.58, "stable_charges": [2, 1, 0, -1], "further_charges_may_be_stable": true, "transition_levels": [{"charges": "+2/+1", "above_valence_band_eV": 0.93, "below_conduction_band_eV": 2.65}, {"charges": "+1/0", "above_valence_band_eV": 1.4, "below_conduction_band_eV": 2.18}, {"charges": "0/-1", "above_valence_band_eV": 3.1, "below_conduction_band_eV": 0.48}]}, "ground_state": {"method": "r²SCAN+rVV10", "program": "our DFT code", "energy_above_hull_meV_per_atom": 0, "magnetic_order": "none"}, "notes_on_the_results": {"notes": ["VASP then ran HSE06 on five of the defect's structures and on the perfect cell, with the atoms held. Those are the states that were stable in r²SCAN or might become so, with any other spin that lay lowest in PBEsol but that neither of the two could hold, and the hybrid hasn't tested any other charge. The valence-band top is the perfect cell's highest level, moved by r²SCAN's step from its k-point to the true top, and the gap of 3.6 eV is HSE06's by our DFT code. These values leave out spin–orbit coupling, which narrows the ground state's gap by 0.33 eV.", "A carrier is widely spread in the hybrid. In so small a cell its exchange with itself and the size correction then make its level too deep, so that isn't settled.", "A charge of +3 isn't counted, since its last carriers are probably the band's own, which only so small a cell holds near the defect.", "As the Fermi level rises through the gap, the defect's charge seems to go from +3 to +2, then +1, then 0, then −1. (+3/+2) isn't settled, and came out 0.02 eV above the valence-band top and 3.56 eV below the conduction-band bottom. (+2/+1) lies 0.93 eV above the valence-band top and 2.65 eV below the conduction-band bottom. (+1/0) lies 1.40 eV above the valence-band top and 2.18 eV below the conduction-band bottom. (0/−1) lies 3.10 eV above the valence-band top and 0.48 eV below the conduction-band bottom.", "Counting from the valence-band top, the study from r²SCAN+rVV10's energies, in the same gap, has (+2/+1) at 1.39 eV; (+1/0) at 1.72 eV; (0/−1) at 3.20 eV.", "At a charge of +2, it has 4 O at 1.90 Å and 2 Cl at 2.39 Å, where Bi had 4 O at 2.31 Å and 4 Cl at 3.05 Å (of which 2 Cl are now 3.53 Å away), and lies 0.6 Å off the site, and 2 Cl atoms have moved 1.1 Å towards the defect's site. At a charge of +1, with one unpaired electron and 85% of the atoms' spin on one V, it has 4 O at 1.96 Å and 2 Cl at 2.45 Å, where Bi had 4 O at 2.31 Å and 4 Cl at 3.05 Å (of which 2 Cl are now 3.46 Å away), and lies 0.6 Å off the site, and 2 Cl atoms have moved 1.0 Å towards the defect's site. At a charge of +3, with one unpaired electron and 53% of the atoms' spin on two Cl and one Bi, it has 4 O at 1.89 Å and 2 Cl at 2.39 Å, where Bi had 4 O at 2.31 Å and 4 Cl at 3.05 Å (of which 2 Cl are now 3.63 Å away), and lies 0.7 Å off the site, and 2 Cl atoms have moved 1.2 Å towards the defect's site. At a charge of 0, with two unpaired electrons and 94% of the atoms' spin on one V, it has 4 O at 1.99 to 2.05 Å and 1 Cl at 2.53 Å, where Bi had 4 O at 2.31 Å and 4 Cl at 3.05 Å (of which 3 Cl are now 3.28 to 3.45 Å away), and lies 0.5 Å off the site, and one Cl atom has moved 0.7 Å towards the defect's site. At a charge of −1, with three unpaired electrons and 94% of the atoms' spin on one V, it has 4 O at 2.06 to 2.13 Å and 1 Cl at 3.22 Å, where Bi had 4 O at 2.31 Å and 4 Cl at 3.05 Å (of which 3 Cl are now 3.28 to 3.31 Å away), and lies 0.5 Å off the site.", "At a charge of +3 a carrier has a wide orbital, which in so small a cell gains up to 0.15 eV too much by exchange with itself, so it may be bound that much less.", "Where V has a partly filled d or f shell, its levels are less sure, since its structures and spins come from semilocal functionals, and a hybrid too can misplace such a shell. That near the valence-band top, and at so high a charge, (+3/+2) may not lie in the gap at all, given the error of the correction for the cell's size."]}, "run_times": {"this_property": ["Our DFT code, r²SCAN single point, 2 runs (6 atoms): 3 s (72 k-points) and 6 s (384 k-points) on 4 vCPUs (AMD EPYC).", "Our DFT code, r²SCAN single point with band energies, 4 runs (6 atoms, 72 k-points): from 4 s (bands at 10 k-points) to 7 s (bands at 51 k-points) on 4 vCPUs (AMD EPYC), summing to 22 s.", "Our DFT code, HSE06 single point with band energies (6 atoms, 75 k-points, bands at 4 k-points): 16 s on 16 vCPUs (AMD EPYC).", "Our DFT code, r²SCAN single point with band energies (6 atoms, 216 k-points, bands at 4 k-points): 6 s on 4 vCPUs (AMD EPYC).", "Our DFT code, r²SCAN DFPT Γ-point phonons, permittivity and Born charges with their ground state (6 atoms, 72 k-points, further k-points of its own for the field's response): 26 s on 4 vCPUs (AMD EPYC).", "Our DFT code, r²SCAN DFPT Γ-point phonons with their ground state (6 atoms, 300 k-points): 18 s on 16 vCPUs (AMD EPYC).", "pydefect, finite-size charge corrections, 30 runs: 2 to 4 s each on 4 vCPUs (AMD EPYC), summing to 67 s.", "Its runs, timed or not, include those on the perfect crystal, and the semilocal search for the defect's structures."]}}